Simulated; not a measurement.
{"film": "amorphous Al₂O₃", "guest": "Fe", "method": "Plane-wave PAW DFT in our DFT code, at Γ, in fixed periodic cells with one added atom of the guest. Many starts were proposed by a learned potential, and r²SCAN found every structure here, with a cutoff of 330 eV, coarse grids and a held total spin. Energies are single points at those structures, with a free spin and the program's search for lower electronic states, in r²SCAN, r²SCAN+rVV10 and PBEsol at 570 eV, and in HSE06 and DD-PBE0 at 510 eV. (The cutoffs are smooth, and the program's warnings quote their upper ends, 10% higher.) Another method may prefer another site, spin or path than r²SCAN's. DD-PBE0 is PBE0 with 1/ε∞ of exact exchange, here 0.36. A full shell with a wide gap was tested for a magnetic state only in r²SCAN. There is no spin–orbit coupling, and no thermal or zero-point term. A cell's highest filled and lowest empty Kohn–Sham levels are given where they lie at the guest, shifted for its images, which can put them outside the gap.", "cells": "The film is modelled by 6 periodic cells, with no surface, which were chosen from 8 for a low energy and a wide gap. First the learned potential PET-MAD-S 1.6 quenched them from the melt at a median rate of about 60 K/ps, with springs to keep hot anions from pairing. r²SCAN, in an earlier build of our DFT code, then aged each by keeping whichever of over 100 local disturbances lowered it, and r²SCAN+rVV10 relaxed it to zero stress. This record uses 4 of them.", "check_against_measurements": "We found no measured energy of solution or charge level to check these against. Ten ions' bonds in silica, two silicate glasses and As₂Se₃ were a mean of 3.7% from those in X-ray absorption, and mostly too long, which missed our mark of 3%. The measured ions have compensating charges nearby, which these lack, and six are in a glass of another composition.", "known_errors": "Cells scatter by a median 0.14 eV, and in 10 trials another seed's first search moved the stablest energy by a mean of 0.15 eV (each about 6% of a typical one), and at worst by 0.65 eV. In cells four times as large, 9 energies at charge +1 moved by a mean of 0.02 eV (about 1%), 16 at +2 by 0.10 eV (2%), and 10 at higher charges by 0.25 eV (5%), and at worst by 0.53 eV. About a tenth of charged sites have a potential that is centred away from the guest, and can be further off. VASP's r²SCAN, at the same structures, differed from 21 energies of solution by a mean of 0.04 eV (1.5%). A search twice as hard found a site over 0.1 eV lower for 16 of 81 charges, and ended that much higher for 3. Real films have rarer and deeper sites, and other defects, than a few small cells do, and their density may differ.", "film_alone": {"atoms_in_a_cell": {"Al": 44, "O": 66}, "density_g_per_cm3": 3.18, "r²SCAN_permittivity_at_Γ_as_a_median_of_three_cells": {"static": 7.99, "optical": 2.79}, "gap_at_Γ_eV": {"r²SCAN": 4.46, "r²SCAN+rVV10": 4.38, "PBEsol": 3.7, "HSE06": 5.53, "DD-PBE0": 7.41}}, "definitions": "An energy of solution is that of moving one atom from its own crystal (ferromagnetic bcc Fe, relaxed in each semilocal method on a dense mesh), or from the vacuum, to the lowest site found in a cell. Any electrons go to or from the middle of that method's gap. A real contact sets another Fermi level, and each eV higher adds the charge × 1 eV, so a negative energy needn't mean that the metal dissolves. A charge is the whole cell's, and needn't be the guest's oxidation state. Its images are corrected by Kumagai and Oba's scheme. Charges from −1 to +3 were tried. A learned potential relaxed over 100 starts in a cell, in its voids and its bonds, and at each charge r²SCAN relaxed the lowest few and some others. In cell 1 r²SCAN also started from low sites found there for Al, Pb and Tl. In cell 2 r²SCAN also started from low sites found there for Ga, Co and Ta. In cell 3 r²SCAN also started from low sites found there for Cr, Mo and Ge. In cell 4 r²SCAN also started from low sites found there for Y, Zr and Pd. The guest replaces no atom, so a slow reaction with the film could end lower. A charge has values only if r²SCAN leaves no loose electron, hole or spin in the film in at least half of the cells, though the film's own bonds may take up or give a pair of electrons. A level under 0 or over the gap lies in a band. Two of the film's atoms count as bonded up to 0.33 Å over their covalent radii's sum, unless both are Si, Ge, B or P and they share two or more N, O or C neighbours. A bond is listed as broken or made only if their distance also changes by over 0.5 Å, and a metal's contacts with metals, Si or Ge aren't listed.", "stablest_charge_at_mid-gap": {"r²SCAN": "+2", "r²SCAN+rVV10": "+2", "PBEsol": "+2", "HSE06": "+2", "DD-PBE0": "+2"}, "references'_moments_μB": {"the_free_atom": 4.0, "an_atom_of_its_crystal": {"r²SCAN": 2.6, "r²SCAN+rVV10": 2.6, "PBEsol": 2.1}}, "mean_charge_levels_over_the_valence_edge_eV": {"r²SCAN": {"+3/+2": 0.94, "+2/+1": 3.41, "+1/0": 3.69, "0/−1": 4.12}, "r²SCAN+rVV10": {"+3/+2": 0.93, "+2/+1": 3.39, "+1/0": 3.66, "0/−1": 4.12}, "PBEsol": {"+3/+2": 0.68, "+2/+1": 2.81, "+1/0": 3.33, "0/−1": 3.71}, "HSE06": {"+3/+2": 1.45, "+2/+1": 4.54, "+1/0": 4.56, "0/−1": 5.1}, "DD-PBE0": {"+3/+2": 2.5, "+2/0": 5.79, "0/−1": 6.36}}, "methods_agree_on": {"the_stablest_charge": true, "the_sign_from_its_crystal": true, "the_sign_from_the_free_atom": true}, "by_charge": {"−1": {"mean_from_its_crystal_eV": {"r²SCAN": 4.81, "r²SCAN+rVV10": 4.75, "PBEsol": 5.28}, "mean_from_the_free_atom_eV": {"r²SCAN": 0.18, "r²SCAN+rVV10": -0.14, "PBEsol": -0.37, "HSE06": 1.3, "DD-PBE0": 1.69}, "r²SCAN_lowest_sites": {"cell 1": {"from_its_crystal_eV": 5.03, "charge_correction_in_that_eV": 0.14, "film's_bonds_changed": {"broken": {"Al–O": 1}, "made": {"Al–O": 1}}, "neighbours_Å": "O 2.06, O 2.31, O 2.38, Al 2.47, Al 2.49, Al 2.68", "guest's_Bader_charge_e": -0.38, "cell's_moment_μB": 3.0, "guest's_Hirshfeld_moment_μB": 2.9, "highest_filled_level": {"over_the_film's_valence_edge_eV": 3.36, "share_on_the_guest": 0.81}}, "cell 2": {"charge_correction_in_that_eV": 0.23, "film's_bonds_changed": {"broken": {"Al–O": 12}, "made": {"Al–O": 10}}, "neighbours_Å": "O 2.05, O 2.14, O 2.25, Al 2.44, O 2.56", "guest's_Bader_charge_e": -0.03, "cell's_moment_μB": 3.0, "guest's_Hirshfeld_moment_μB": 2.95, "highest_filled_level": {"over_the_film's_valence_edge_eV": 4.46, "share_on_the_guest": 0.8}, "atoms_within_3.6_Å_of_the_guest_xyz": "O -0.28 -1.65 1.19; O 0.88 1.19 1.55; O -1.81 0.29 1.30; Al -0.30 -0.69 -2.32; O 2.36 -0.92 -0.34; Al -1.98 -1.56 0.89; Al -2.92 0.89 0.05; O 2.07 2.10 -0.80; Al 1.60 2.68 0.86; Al 1.84 -2.36 -1.26; Al 3.11 0.63 -1.00; Al 0.85 -2.90 1.46; Al 0.17 1.38 3.10; O -3.37 -0.87 -0.27; O 0.96 -2.03 -2.73; Al 3.08 -0.92 1.48"}, "cell 3": {"from_its_crystal_eV": 4.56, "charge_correction_in_that_eV": 0.08, "film's_bonds_changed": {"broken": {"Al–O": 1}, "made": {"Al–O": 3}}, "neighbours_Å": "O 2.02, Al 2.58, Al 2.68, Al 2.75", "guest's_Bader_charge_e": -0.44, "cell's_moment_μB": 3.0, "guest's_Hirshfeld_moment_μB": 3.01, "highest_filled_level": {"over_the_film's_valence_edge_eV": 3.13, "share_on_the_guest": 0.84}}, "cell 4": {"from_its_crystal_eV": 5.08, "charge_correction_in_that_eV": 0.31, "film's_bonds_changed": {"broken": {"Al–O": 17}, "made": {"Al–O": 16}}, "neighbours_Å": "O 2.04, O 2.24, O 2.42, Al 2.50, Al 2.53", "guest's_Bader_charge_e": -0.26, "cell's_moment_μB": 3.0, "guest's_Hirshfeld_moment_μB": 2.91, "highest_filled_level": {"over_the_film's_valence_edge_eV": 4.73, "share_on_the_guest": 0.76}}}}, "0": {"mean_from_its_crystal_eV": {"r²SCAN": 2.92, "r²SCAN+rVV10": 2.82, "PBEsol": 3.42}, "mean_from_the_free_atom_eV": {"r²SCAN": -1.7, "r²SCAN+rVV10": -2.06, "PBEsol": -2.23, "HSE06": -1.04, "DD-PBE0": -0.97}, "r²SCAN_lowest_sites": {"cell 1": {"from_its_crystal_eV": 3.58, "film's_bonds_changed": "none", "neighbours_Å": "O 1.94, O 1.95, Al 2.37", "guest's_Bader_charge_e": 0.19, "cell's_moment_μB": 2.0, "guest's_Hirshfeld_moment_μB": 2.29, "highest_filled_level": {"over_the_film's_valence_edge_eV": 3.51, "share_on_the_guest": 0.72}}, "cell 2": {"film's_bonds_changed": {"broken": {"Al–O": 11}, "made": {"Al–O": 10}}, "guest's_Bader_charge_e": 0.71, "cell's_moment_μB": 4.0, "guest's_Hirshfeld_moment_μB": 3.58, "highest_filled_level": {"over_the_film's_valence_edge_eV": 2.66, "share_on_the_guest": 0.86}, "lowest_empty_level": {"over_the_film's_valence_edge_eV": 4.29, "share_on_the_guest": 0.87}, "atoms_within_3.6_Å_of_the_guest_xyz": "O -0.43 -1.70 0.79; O 0.79 1.20 1.44; O -1.86 0.24 1.16; O 2.25 -0.92 -0.44; Al -0.32 -0.67 -2.46; Al -2.17 -1.63 0.87; O 1.97 2.08 -0.90; Al -3.03 0.88 -0.04; Al 1.54 2.70 0.77; Al 0.75 -2.89 1.30; Al 1.80 -2.38 -1.38; Al 3.04 0.62 -1.11; Al 0.10 1.40 3.02; Al 3.03 -0.94 1.40; O -3.44 -0.91 -0.36; O 0.88 -2.02 -2.81"}, "cell 3": {"from_its_crystal_eV": 3.01, "film's_bonds_changed": {"broken": {"Al–O": 9}, "made": {"Al–O": 11}}, "neighbours_Å": "O 1.97, O 2.13, O 2.28, O 2.32, O 2.47", "guest's_Bader_charge_e": 0.98, "cell's_moment_μB": 4.0, "guest's_Hirshfeld_moment_μB": 3.37, "lowest_empty_level": {"over_the_film's_valence_edge_eV": 4.41, "share_on_the_guest": 0.51}}, "cell 4": {"from_its_crystal_eV": 2.7, "film's_bonds_changed": {"broken": {"Al–O": 17}, "made": {"Al–O": 16}}, "neighbours_Å": "O 1.94, O 2.10, O 2.37, Al 2.66, Al 2.70", "guest's_Bader_charge_e": 0.31, "cell's_moment_μB": 4.0, "guest's_Hirshfeld_moment_μB": 3.52, "highest_filled_level": {"over_the_film's_valence_edge_eV": 3.11, "share_on_the_guest": 0.3}, "lowest_empty_level": {"over_the_film's_valence_edge_eV": 4.48, "share_on_the_guest": 0.75}}}}, "+1": {"mean_from_its_crystal_eV": {"r²SCAN": 1.47, "r²SCAN+rVV10": 1.35, "PBEsol": 1.94}, "mean_from_the_free_atom_eV": {"r²SCAN": -3.16, "r²SCAN+rVV10": -3.53, "PBEsol": -3.71, "HSE06": -2.84, "DD-PBE0": -2.98}, "r²SCAN_lowest_sites": {"cell 1": {"charge_correction_in_that_eV": 0.24, "film's_bonds_changed": {"broken": {"Al–O": 1}}, "neighbours_Å": "O 1.89, O 1.95, O 2.21, O 2.30, Al 2.42", "guest's_Bader_charge_e": 0.73, "cell's_moment_μB": 3.0, "guest's_Hirshfeld_moment_μB": 2.95, "highest_filled_level": {"over_the_film's_valence_edge_eV": 2.31, "share_on_the_guest": 0.88}, "lowest_empty_level": {"over_the_film's_valence_edge_eV": 4.01, "share_on_the_guest": 0.86}}, "cell 2": {"charge_correction_in_that_eV": 0.18, "film's_bonds_changed": {"broken": {"Al–O": 11}, "made": {"Al–O": 9}}, "neighbours_Å": "O 1.89, O 1.96, O 2.32, O 2.53, Al 2.75", "guest's_Bader_charge_e": 0.83, "cell's_moment_μB": 3.0, "guest's_Hirshfeld_moment_μB": 3.04, "highest_filled_level": {"over_the_film's_valence_edge_eV": 2.87, "share_on_the_guest": 0.73}}, "cell 3": {"from_its_crystal_eV": 1.41, "charge_correction_in_that_eV": 0.12, "film's_bonds_changed": {"broken": {"Al–O": 8}, "made": {"Al–O": 10}}, "neighbours_Å": "O 2.06, O 2.09, O 2.13, O 2.33, O 2.39", "guest's_Bader_charge_e": 1.02, "cell's_moment_μB": 3.0, "guest's_Hirshfeld_moment_μB": 3.1, "highest_filled_level": {"over_the_film's_valence_edge_eV": 3.82, "share_on_the_guest": 0.57}}, "cell 4": {"from_its_crystal_eV": 1.24, "charge_correction_in_that_eV": 0.15, "film's_bonds_changed": {"broken": {"Al–O": 17}, "made": {"Al–O": 16}}, "neighbours_Å": "O 1.88, O 1.98, O 2.35, O 2.50, Al 2.98", "guest's_Bader_charge_e": 0.86, "cell's_moment_μB": 3.0, "guest's_Hirshfeld_moment_μB": 3.16, "highest_filled_level": {"over_the_film's_valence_edge_eV": 2.44, "share_on_the_guest": 0.84}}}}, "+3": {"mean_from_its_crystal_eV": {"r²SCAN": 1.58, "r²SCAN+rVV10": 1.41, "PBEsol": 2.16}, "mean_from_the_free_atom_eV": {"r²SCAN": -3.05, "r²SCAN+rVV10": -3.47, "PBEsol": -3.5, "HSE06": -3.3, "DD-PBE0": -3.93}, "r²SCAN_lowest_sites": {"cell 1": {"from_its_crystal_eV": 1.72, "charge_correction_in_that_eV": 1.47, "film's_bonds_changed": {"broken": {"Al–O": 9}, "made": {"Al–O": 5}}, "neighbours_Å": "O 1.76, O 1.84, O 1.89, O 2.04", "guest's_Bader_charge_e": 1.76, "cell's_moment_μB": 5.0, "guest's_Hirshfeld_moment_μB": 4.01, "lowest_empty_level": {"over_the_film's_valence_edge_eV": 1.06, "share_on_the_guest": 0.84}}, "cell 2": {"charge_correction_in_that_eV": 1.72, "film's_bonds_changed": {"broken": {"Al–O": 7}, "made": {"Al–O": 6}}, "neighbours_Å": "O 1.82, O 1.90, O 2.01, O 2.12, O 2.16", "guest's_Bader_charge_e": 1.84, "cell's_moment_μB": 5.0, "guest's_Hirshfeld_moment_μB": 4.08, "lowest_empty_level": {"over_the_film's_valence_edge_eV": 0.89, "share_on_the_guest": 0.87}}, "cell 3": {"from_its_crystal_eV": 1.24, "charge_correction_in_that_eV": 1.68, "film's_bonds_changed": {"broken": {"Al–O": 10}, "made": {"Al–O": 12}}, "neighbours_Å": "O 1.87, O 1.89, O 1.96, O 1.97, O 2.57", "guest's_Bader_charge_e": 1.82, "cell's_moment_μB": 5.0, "guest's_Hirshfeld_moment_μB": 4.08, "lowest_empty_level": {"over_the_film's_valence_edge_eV": 0.56, "share_on_the_guest": 0.86}}, "cell 4": {"from_its_crystal_eV": 1.89, "charge_correction_in_that_eV": 1.58, "film's_bonds_changed": {"broken": {"Al–O": 16}, "made": {"Al–O": 18}}, "neighbours_Å": "O 1.82, O 1.92, O 1.92, O 2.04", "guest's_Bader_charge_e": 1.8, "cell's_moment_μB": 5.0, "guest's_Hirshfeld_moment_μB": 4.1, "lowest_empty_level": {"over_the_film's_valence_edge_eV": 0.12, "share_on_the_guest": 0.88}}}}}, "doubts": ["Some of these results are doubtful; see the notes after them."], "notes_on_the_results": {"doubts": ["At charge −1, the cells' sites rank quite differently in HSE06 and DD-PBE0 than in r²SCAN, so the mean there is probably too high, and its levels unsure.", "At charge 0 in cell 3, in r²SCAN, r²SCAN+rVV10, PBEsol, HSE06 and DD-PBE0, an electron lies in the film, away from the guest.", "At charge 0 in cell 3, the film ends 0.17 eV lower in r²SCAN once the guest is taken out again, and that gain isn't counted.", "At charge 0, the cells' sites rank quite differently in PBEsol, HSE06 and DD-PBE0 than in r²SCAN, so the mean there is probably too high, and its levels unsure.", "At charge +1 in cell 3, the program questions the state or energy in DD-PBE0 (changed_orbitals).", "At charge +1 in cell 3, the film ends 0.17 eV lower in r²SCAN once the guest is taken out again, and that gain isn't counted.", "At charge +1, the cells' sites rank quite differently in PBEsol and DD-PBE0 than in r²SCAN, so the mean there is probably too high, and its levels unsure.", "At charge +2 in cell 3, the film ends 0.17 eV lower in r²SCAN once the guest is taken out again, and that gain isn't counted.", "At charge +2, the cells' sites rank quite differently in DD-PBE0 than in r²SCAN, so the mean there is probably too high, and its levels unsure.", "At charge +3 in cell 3, the film ends 0.17 eV lower in r²SCAN once the guest is taken out again, and that gain isn't counted.", "At charge +3, the cells' sites rank quite differently in DD-PBE0 than in r²SCAN, so the mean there is probably too high, and its levels unsure."]}, "run_times": ["the guest's starting places, by geometry alone, 4 runs: 6 s each on 4 vCPUs (AMD EPYC).", "relaxations with a learned potential, and not DFT, 40 runs (111 atoms): 4 to 19 s each on one shared H100.", "relaxations at each charge, in r²SCAN at the searches' cutoff, in our DFT code, 4 runs (111 atoms): 267 to 296 s each on one H100.", "relaxations at each charge, in r²SCAN at the searches' cutoff, in our DFT code, 24 runs (111 atoms): 548 to 1,985 s each on 4 vCPUs (AMD EPYC, AMD EPYC 9755, Intel Xeon).", "relaxations of the film with the guest taken out, in r²SCAN at the searches' cutoff, in our DFT code, 19 runs (110 atoms): 75 to 565 s each on 4 vCPUs (AMD EPYC 9755).", "single points in r²SCAN, with the search for lower states, in our DFT code, 19 runs (110 atoms): 30 to 192 s each on 8 vCPUs (AMD EPYC 9755).", "single points in r²SCAN, then r²SCAN+rVV10, then PBEsol, with the search for lower states, in our DFT code, 24 runs (110 to 111 atoms): 32 to 463 s each on 8 vCPUs (AMD EPYC, AMD EPYC 9755).", "single points in HSE06, then DD-PBE0, with the search for lower states, in our DFT code, 4 runs (110 atoms): 12 to 19 s each on one H200.", "single points in HSE06, then DD-PBE0, with the search for lower states, in our DFT code, 20 runs (111 atoms): 24 to 65 s each on one H100.", "the free atom in r²SCAN, in our DFT code (1 atoms): 56 s on 8 vCPUs (AMD EPYC).", "the free atom in r²SCAN+rVV10, in our DFT code (1 atoms): 90 s on 8 vCPUs (AMD EPYC).", "the free atom in PBEsol, in our DFT code (1 atoms): 75 s on 8 vCPUs (AMD EPYC).", "the free atom in HSE06, in our DFT code (1 atoms): 60 s on 8 vCPUs (AMD EPYC).", "the free atom in DD-PBE0, in our DFT code (1 atoms): 187 s on 8 vCPUs (AMD EPYC 9755).", "the guest's own crystal, relaxed in r²SCAN, in our DFT code (1 atoms): 8 s on 8 vCPUs (AMD EPYC).", "the guest's own crystal, relaxed in r²SCAN+rVV10, in our DFT code (1 atoms): 10 s on 8 vCPUs (AMD EPYC).", "the guest's own crystal, relaxed in PBEsol, in our DFT code (1 atoms): 7 s on 8 vCPUs (AMD EPYC)."]}